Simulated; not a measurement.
{"formula": "Sr2YAlTe5", "space_group": "Cmc2_1", "property": "piezoelectric response", "method": {"name": "r²SCAN+rVV10, from the Berry phases and stresses of strained cells, the Born charges and the vibrations at Γ, at 0 K, with the response to a field in r²SCAN", "program": "dft", "known_error": "In our tests of r²SCAN on three crystals like wurtzite, d₃₃ was 2 to 20% from the measured one, and a soft crystal's coefficients, or those whose electrons' and atoms' parts largely cancel, can be much further off."}, "notes": ["The coefficients are the independent ones of one domain, in Voigt's notation, with x along a and y in the plane of a and b. e is for a held strain, and d for a free crystal. Both change sign in the inverted crystal.", "The values leave out spin–orbit coupling.", "The remaining notes are on the crystal's structure and ground state.", "The gap in r²SCAN+rVV10 is typically 20 to 30% too narrow, by our tests.", "With spin–orbit coupling a gap in r²SCAN+rVV10 is usually too narrow, so it needn't be nearer the real one than the gap without."], "structure": {"cell": {"a": 4.361, "b": 19.802, "c": 13.788}, "sites": [["Sr", "4a", 0, 0.1196, 0], ["Sr", "4a", 0, 0.1237, 0.3566], ["Y", "4a", 0, 0.2044, 0.6563], ["Al", "4a", 0, 0.4393, 0.255], ["Te", "4a", 0, 0.0429, 0.6451], ["Te", "4a", 0, 0.2945, 0.0046], ["Te", "4a", 0, 0.3124, 0.3172], ["Te", "4a", 0, 0.3554, 0.6767], ["Te", "4a", 0, 0.5014, 0.4177]], "relaxed_in": "r²SCAN+rVV10", "starting_structure": "a calculated one from the Alexandria database"}, "values": {"largest_longitudinal_e_C_per_m2": 0.1, "largest_longitudinal_d_pC_per_N": 5.3, "largest_shear_d_pC_per_N": 9.8, "size_of_hydrostatic_d_pC_per_N": 3.3, "largest_longitudinal_g_mV_m_per_N": 40.3, "largest_thickness_coupling_k2_percent": 0.1, "largest_shear_thickness_coupling_k2_percent": 0.8, "largest_clamped_film_e31f_C_per_m2": 0.27, "largest_harvesting_figure_GPa": 0.55, "e_C_per_m2": {"e15": 0.09, "e24": 0.01, "e31": 0.1, "e32": 0.24, "e33": -0.05}, "d_pC_per_N": {"d15": 2.8, "d24": 0.8, "d31": 1.3, "d32": 7.3, "d33": -5.3}, "elastic_constants_GPa": {"C11": 79.9, "C12": 18.9, "C13": 26.4, "C22": 48.7, "C23": 26.3, "C33": 52.9, "C44": 14.7, "C55": 31.1, "C66": 20.7}}, "ground_state": {"method": "r²SCAN+rVV10", "program": "dft", "energy_above_hull_meV_per_atom": 9, "magnetic_order": "none"}, "notes_on_the_results": {"notes": ["The longitudinal e is largest in size along (x, y, z) = (0.85, 0.00, 0.53), at +0.10 C/m². Of that, +0.19 comes from the electrons with the atoms held, and −0.09 from the atoms' shifts, to which the vibration at 137 cm⁻¹ (58% Y and 37% Te, by kinetic energy) gives −0.12.", "A plate's most nearly longitudinal thickness vibration has a coupling k² of up to 0.1%, with the plate's normal along (x, y, z) = (0.00, 0.86, 0.51). Along it, the static permittivity with the cell held is 14.3, and the stiffness against stretching is 52 GPa. A shear thickness vibration's k² is up to 0.8%, with the normal along (x, y, z) = (0.00, 0.59, 0.81). Its motion is along (x, y, z) = (0.00, 0.81, −0.59), with an e of 0.12 C/m² in size and a stiffness at zero field of 12.5 GPa. The static permittivity along that normal is 14.4.", "In a film that its substrate holds in the plane, the transverse coefficient e₃₁,f, which is the charge on its faces for a stretch in the plane, is up to 0.27 C/m² in size, with the film's normal along c. With that normal, e₃₁,f is +0.27 C/m² for a stretch along (x, y, z) = (0.00, 1.00, 0.00), against +0.13 for one across that. Of the +0.27, −0.08 comes from the electrons with the atoms held, and +0.35 from the atoms' shifts, to which the vibration at 54 cm⁻¹ (68% Te and 27% Sr, by kinetic energy) gives +0.26. The harvesting figure e₃₁,f²/ε is up to 0.55 GPa, with the normal along c, where the film's relative permittivity is 14.5.", "In size, the largest longitudinal d is 5.3 pC/N, along c. The largest voltage coefficient g of a plate with electrodes on its faces, which is d over the free crystal's permittivity, both along its normal, is 40.3 mV m/N, along c. The largest shear coefficient of any cut is 9.8 pC/N in size, with the field along (x, y, z) = (0.00, 0.57, 0.82), and the shear in a plane that contains the field. The hydrostatic coefficient, which is the polarisation that an equal pressure on all sides gives, is 3.3 pC/N in size. For a field along the polar axis, in whichever sense gives the larger result, the least of the three principal strain coefficients is −5.3 pC/N."]}, "run_times": {"this_property": ["r²SCAN+rVV10 finite-difference Γ-point phonons with their ground state (18 atoms, 24 k-points): 5.8 min on 16 vCPUs (Intel Xeon).", "r²SCAN DFPT permittivity and Born charges with their ground state (18 atoms, 24 k-points, 162-point k-mesh for the density and further k-points of its own for the field's response): 5.2 min on 16 vCPUs (Intel Xeon).", "r²SCAN+rVV10 single point with Berry-phase polarisation, 7 runs (18 atoms, 192 k-points): 42 to 84 s each on 16 vCPUs (Intel Xeon), summing to 7.9 min.", "Together these used 5.0 vCPU-hours."]}}